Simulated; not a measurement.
{"formula": "Y5Ag2Bi", "space_group": "I4/mcm", "property": "optical response and colour of a metal", "method": {"name": "r²SCAN", "program": "dft", "known_error": "In our tests on 21 metals, its reflectance near 633 nm missed the measured one by 4 percentage points in the median, but by 19 to 28 in copper, TiN and AuAl₂, and in an earlier test by 38 in VN."}, "notes": ["The spectrum is that of independent particles, without local fields or spin–orbit coupling. The free electrons' damping isn't calculated, but taken as 0.1 eV. The transitions between bands are smeared by 0.1 eV, and their lifetimes, which would smooth peaks and dips, are left out.", "A reflectance is a flat surface's at normal incidence, and the colour is that of its mirror reflection in daylight. They and ε are means over polarisations. The film is free-standing and has that mean ε, and the sunlight is AM1.5G. The sphere is far smaller than the wavelength, and a value for a range is a mean over photon energy. The dip is the lowest clear local minimum from 390 to 750 nm, and its place is only rough.", "r²SCAN puts the filled d bands of Ag too high, so any transitions from them begin too low, in a true metal by some tenths of an eV.", "The lowest plasmon is taken as the first energy at which ε₁ rises through zero with an ε₂ under 2, or under 5 if that zero is sharp. The strongest peak of energy loss can lie far higher. Over 8 eV ε₁ often grazes zero, so the plasmon can be many eV wide, and another zero could have counted. Its energy hasn't been tested against measurement."], "structure": {"cell": {"a": 8.164, "c": 13.193}, "sites": [["Y", "4c", 0, 0, 0], ["Y", "16l", 0.1539, 0.6539, 0.1446], ["Ag", "8h", 0.365, 0.865, 0], ["Bi", "4a", 0, 0, 0.25]], "relaxed_in": "r²SCAN", "starting_structure": "a calculated one from the Alexandria database"}, "values": {"unscreened_plasma_energy_of_free_electrons_eV": 2.07, "least_unscreened_plasma_energy_over_polarisations_eV": 1.88, "polarisation_of_plasmon_and_onset": "along c", "lowest_plasmon_eV": 12.8, "interband_onset_eV": null, "reflectance_percent": {"450 nm": 36, "550 nm": 43, "633 nm": 51, "650 nm": 52}, "permittivity_at_633_nm": {"ε1": -3.6, "ε2": 12}, "dip_in_reflectance": {"wavelength_nm": 420, "reflectance_percent": 35}, "interband_ε2": {"0.5 eV": 56, "0.75 eV": 50, "1 eV": 39, "1.25 eV": 25, "1.5 eV": 18, "2 eV": 11, "3 eV": 8.5, "5 eV": 7.0}, "plasmonic_quality_−ε1/ε2_at_633_nm": 0.31, "colour_CIELAB": {"L*": 72, "a*": 3, "b*": 9, "C*": 10}, "sunlight_absorbed_by_an_opaque_piece_percent": 46, "daylight_through_a_10_nm_film_percent": 42, "width_of_hyperbolic_range_eV": 0.0, "absorption_of_a_small_sphere_in_water_um2_per_um3": {"400 to 700 nm": 23, "700 to 1350 nm": 7.0}, "mean_interband_ε2_from_800_to_2500_nm": 36}, "ground_state": {"method": "r²SCAN", "program": "dft", "energy_above_hull_meV_per_atom": 10, "magnetic_order": "none"}, "notes_on_the_results": {"notes": ["The free electrons' plasma energy is 2.07 eV (1.9 across c and 2.4 along c). The plasmon is given for light polarised along c, where the crystal conducts best. That polarisation's ε₁ first rises through zero at 0.64 eV, but with an ε₂ of 51 that is too damped to count as a plasmon. The lowest zero that is sharp, or has little loss, is the plasmon at 12.80 eV.", "Up to 8 eV, the mean ε₂ of the transitions between bands has a local peak of 7.5 at 5.2 eV. For light polarised along c, the ε₂ of the transitions between bands is already over 1 at 0.3 eV, the lowest energy that is looked at, so no onset is given. A clear window, in which it stays under 1 just above the plasmon, is looked for only where the plasmon lies under 5 eV.", "At 633 nm, by axis, ε is −2.3 + 9.9i across c and −6.1 + 15i along c. Depending on the polarisation, it reflects 48% across c and 59% along c, a contrast of 11 points.", "Between 0.5 and 5 eV, a small sphere of it in water absorbs with its most prominent peak at 4.56 eV, where its cross-section for each volume is 66 μm² per μm³ and ε is −0.70 + 5.6i. The sphere's plasmon needs ε₁ near −3.5 and a small ε₂.", "From 2.17 eV to 2.76 eV, ε₁ is negative for one polarisation and positive for another, and that is the widest of several such stretches. But to count as hyperbolic it has to be larger in size than ε₂ in both, and no such range is 0.05 eV wide. Within that stretch it comes nearest at 2.58 eV, where ε is 2.2 + 8.4i across c and −1.9 + 7.2i along c."]}, "run_times": {"this_property": ["r²SCAN single point with independent-particle optics (16 atoms, 144 k-points, 36-point k-mesh for the optics, 279 bands, k·p interpolation between the k-points): 2.5 min on 4 vCPUs (AMD EPYC)."]}}